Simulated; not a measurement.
{"formula": "La3GdZr4O14", "space_group": "R-3m", "property": "relaxed structure and formation energy", "method": {"name": "r²SCAN", "program": "dft", "known_error": "On oxides and halides in our tests, it missed measured formation enthalpies by 0.07 eV per atom and volumes by 1% on average. Its competing phases and elements may have used any of our builds. Put on one zero, their energies agreed within 0.13 meV per atom in nine of ten, but about one magnetic run in fifty ended in another state."}, "notes": ["A learned potential took the relaxation's first steps, and DFT finished it. No distortion of lower symmetry was looked for, except any that an order of spins or orbitals brings, so the crystal may be unstable against one.", "The hull is built from a list of measured and predicted phases of these elements, in the same method. Most of those were relaxed by a learned potential and then loosely by DFT, which in a few left the potential's cell as it was.", "In our tests the cohesive energies of 22 transition metals missed by 0.4 eV per atom on average, and a compound carries its elements' errors in proportion.", "A label such as Zr1 counts that element's sites, in the structure's order.", "Our list of phases has no other structure of this formula, so none was compared.", "The gap in r²SCAN is typically 20 to 30% too narrow, by our tests.", "r²SCAN can choose the wrong magnetic order, or give one to a crystal that really has none."], "caution": "Some of these results are doubtful; see the notes after them.", "structure": {"cell": {"a": 7.605, "c": 18.629}, "sites": [["La", "9d", 0.5, 0, 0.5], ["Gd", "3a", 0, 0, 0], ["Zr", "3b", 0, 0, 0.5], ["Zr", "9e", 0.5, 0, 0], ["O", "6c", 0, 0, 0.1206], ["O", "18h", 0.1386, 0.8614, 0.4443], ["O", "18h", 0.1397, 0.8603, 0.6935]], "relaxed_in": "r²SCAN", "before_relaxation": {"source": "a guess, made by putting other elements into another crystal's structure, and relaxing or resizing it with learned potentials", "space_group": "R-3m", "cell": {"a": 7.6, "c": 18.621}, "sites": [["La", "9d", 0.5, 0, 0.5], ["Gd", "3a", 0, 0, 0], ["Zr", "3b", 0, 0, 0.5], ["Zr", "9e", 0.5, 0, 0], ["O", "6c", 0, 0, 0.1208], ["O", "18h", 0.1387, 0.8613, 0.4443], ["O", "18h", 0.1399, 0.8601, 0.6936]]}}, "values": {"formation_energy_eV_per_atom": -3.785, "energy_above_hull_meV_per_atom": 6, "cohesive_energy_eV_per_atom": 7.35, "band_gap_eV": 4.26, "gap_is_direct": false, "least_direct_gap_eV": 4.3, "density_g_per_cm3": 6.21, "volume_Å3_per_atom": 14.14, "magnetic_order": "ferromagnetic", "kind_of_order_is_decided_in_this_method": false, "net_moment_μB_per_formula_unit": 7.0, "dimensions_of_bonding": 3, "is_polar": false, "nearest_neighbours_Å": {"Zr–O": 2.1, "Gd–O": 2.25, "La–O": 2.36}, "neighbours": {"La": "8 O (2 at 2.36, 4 at 2.62 and 2 at 2.63 Å)", "Gd": "8 O (2 at 2.25 and 6 at 2.60 Å, the nearest two 180° apart)", "Zr1 and Zr2": "6 O at 2.10 Å [ZrO₆ octahedron, angles 81 to 99°]", "O1": "1 Gd at 2.25 Å and 3 La at 2.36 Å", "O2": "2 Zr at 2.10 Å (130° apart) and 2 La at 2.62 Å", "O3": "2 Zr at 2.10 Å (130° apart), 1 Gd at 2.60 Å and 1 La at 2.63 Å"}, "shortest_distances_of_other_pairs_Å": {"La–La": 3.8, "La–Zr": 3.8, "Gd–Zr": 3.8, "Zr–Zr": 3.8, "La–Gd": 3.8}, "lowest_mixture_of_other_formulas": [{"formula": "La2Zr2O7", "space_group": "Fd-3m", "share_of_atoms": 0.75, "formation_energy_eV_per_atom": -3.801, "structure_is_from": "the Materials Project"}, {"formula": "Gd4Zr3O12", "space_group": "P-1", "share_of_atoms": 0.216, "formation_energy_eV_per_atom": -3.768, "structure_is_by_analogy": true}, {"formula": "ZrO2", "space_group": "P2_1/c", "share_of_atoms": 0.034, "formation_energy_eV_per_atom": -3.742, "structure_is_from": "the Materials Project"}], "energy_above_that_mixture_meV_per_atom": 6}, "notes_on_the_results": {"notes": ["Through its 8 O, La shares edges with 4 La, 2 Gd and 6 Zr. Through its 8 O, Gd shares edges with 6 La and 6 Zr. Through its 6 O, Zr1 shares edges with 6 La, and corners with 6 Zr (Zr–O–Zr 130°). Through its 6 O, Zr2 shares edges with 4 La and 2 Gd, and corners with 6 Zr (Zr–O–Zr 130°).", "The formation energy is relative to double hcp La, ferromagnetic hcp Gd, ω-Zr (lower in r²SCAN than its usual form) and O₂ molecules.", "The relaxed crystal is itself among the listed phases, one built by analogy with a form of La₃NdZr₄O₁₄.", "The magnetic order is undecided, since the lowest states are too close to rank with confidence. The spins lie 7.6 Å or more apart and hardly couple, so they would be paramagnetic at all but the lowest temperatures.", "The gap depends on the order: in r²SCAN and on the same k-points, another state, with opposed spins and no net moment, has a gap that is 0.05 eV wider.", "The band gap is indirect, from the zone-boundary point k = (0, 0.5, 1) to Γ. Both edges of the gap belong to the majority spin. The least direct gap within one spin lies at Γ. Here k is in the reciprocal axes of the conventional cell."]}, "run_times": {"relaxation_and_ground_state": ["The learned potential PET-OMat, first guess at the structure, which DFT may not use (22 atoms): 12 s on 4 vCPUs (AMD EPYC).", "r²SCAN single point, 3 runs (22 atoms, spin-polarised): from 17 s (3×3×3 k-mesh, light settings) to 25 s (3×3×3 k-mesh) on 4 vCPUs (Intel Xeon), summing to 63 s.", "r²SCAN single point, 6 runs (spin-polarised): from 10 s (44 atoms, 16 k-points, light settings) to 51 s (44 atoms, 64 k-points) on 16 vCPUs (Intel Xeon), summing to 2.5 min.", "r²SCAN relaxation (22 atoms, 3×3×3 k-mesh, spin-polarised, 5 steps): 19 s on 16 vCPUs (Intel Xeon).", "r²SCAN single point with band energies, 2 runs (22 atoms, 128 k-points, spin-polarised): 26 s (bands at 32 k-points) and 30 s (bands at 8 k-points) on 16 vCPUs (Intel Xeon).", "Together these used 64 vCPU-minutes."]}}